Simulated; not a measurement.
{"formula": "Na3Fe(SO4)3", "space_group": "R-3", "property": "orbital make-up of the electronic states", "method": {"name": "r²SCAN+U (U = 2.5 eV on Fe), with Löwdin's projections of the states", "program": "our DFT code", "known_error": "In our tests on eleven compounds of Cr to Ni, VASP's U, which acts on other orbitals than our DFT code's, gave the d states 1 to 9 points more of the valence edge, in one made the lowest empty state another band's, and moved the d states' centre up by up to 0.4 eV and the anion's p down by up to 0.6 in the five where those were compared, while another choice of orbitals often changes a share by 10 to 60% of itself."}, "notes": ["Our DFT code projects the states on free atoms' orbitals, made orthogonal by Löwdin's method, and our own script averages over energy, so counts and shares are approximate.", "A shell's centre is the mean energy of the middle 80% of its filled states, over all its element's atoms, and its marks are the means around their 10% and 90% points. Its count includes its share of the bonds, so a formally empty shell has one too.", "What a shell has below the lowest energy that is counted, as in the 2s bands of N, O and F, is left out, so its count can be short.", "Energies are from the valence-band top, and states are counted down to −12 eV. A shell may have gaps between its marks, so its centre is a mean and needn't be a level. Weight in a distant band can pull a mark far out, and the centre too.", "The U lowers the filled states of the shell that it acts on and raises the empty ones, so these figures depend on its size.", "The shares of the highest filled and the lowest empty state are means over any states that are degenerate with them. Those within 0.3 eV can differ, since a flatter band nearby can outweigh that state.", "The rest of the states lies in shells that aren't named, such as most elements' outer s, or in no orbital, as between the atoms. Most metals' empty p shells aren't projected on, so their neighbours' counts and shares take in part of that weight.", "The remaining notes are on the crystal's structure and ground state.", "In our tests on oxides, the gap in r²SCAN with a U missed measured ones by 0.5 eV on average, and was about as often too wide as too narrow.", "r²SCAN+U can choose the wrong magnetic order, or give one to a crystal that really has none."], "values": {"filled_shells": {"Fe 3d": {"electrons_per_atom": 5.6, "centre_eV": -5.89, "lower_mark_eV": -8.3, "upper_mark_eV": -2.1}, "S 3p": {"electrons_per_atom": 1.2, "centre_eV": -6.08, "lower_mark_eV": -7.5, "upper_mark_eV": -3.5}, "O 2p": {"electrons_per_atom": 4.9, "centre_eV": -2.87, "lower_mark_eV": -7.0, "upper_mark_eV": -0.5}}, "shares_within_0.3_eV_of_the_valence_band_top_percent": {"O 2p": 95, "Fe 3d": 4, "the rest": 1}, "shares_within_0.3_eV_of_the_conduction_band_bottom_percent": {"Fe 3d": 90, "O 2p": 9, "the rest": 1}, "shares_of_the_highest_filled_state_percent": {"O 2p": 93, "Fe 3d": 6, "the rest": 1}, "shares_of_the_lowest_empty_state_percent": {"Fe 3d": 89, "O 2p": 9, "S 3p": 1, "the rest": 1}}, "structure": {"cell": {"a": 13.364, "c": 9.15}, "sites": [["Na", "18f", 0.0274, 0.4423, 0.3268], ["Fe", "3a", 0, 0, 0], ["Fe", "3b", 0, 0, 0.5], ["S", "18f", 0.0227, 0.187, 0.2403], ["O", "18f", -0.0149, 0.1185, 0.3805], ["O", "18f", 0.0293, 0.7389, 0.7588], ["O", "18f", 0.0359, 0.8966, 0.8823], ["O", "18f", 0.0855, 0.5661, 0.8902]], "relaxed_in": "r²SCAN+U (U = 2.5 eV on Fe)", "starting_structure": "a calculated one from the Materials Project"}, "ground_state": {"method": "r²SCAN+U", "program": "our DFT code", "energy_above_hull_meV_per_atom": 0, "magnetic_order": "ferrimagnetic"}, "notes_on_the_results": {"notes": ["The remaining notes are on the crystal's structure and ground state.", "Its opposed Fe moments are equal, as in an antiferromagnet, and it counts as ferrimagnetic only because no symmetry relates their sites."]}, "run_times": {"this_property": ["Our DFT code, r²SCAN+U single point with density of states (38 atoms, 4×4×4 k-mesh, 8×8×8 k-mesh for the density of states, spin-polarised): 2.1 min on 16 vCPUs (AMD EPYC)."]}}